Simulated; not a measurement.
{"formula": "YN", "space_group": "Fm-3m", "property": "relaxed structure and ground state", "method": {"name": "revPBE", "program": "dft", "in_general": "The crystal is relaxed with density functional theory in a plane-wave PAW code, using revPBE, a GGA functional, with spin. DFT starts from a learned potential's guess (PET-MAD or PET-OMat) where that lies near the starting structure, and from the starting structure too where the guess goes far. A few collinear magnetic orders are tried wherever a moment survives, and the relaxation keeps the starting symmetry unless such an order lowers it. All this is at 0 K, for perfectly ordered crystals, without zero-point energy, spin–orbit coupling, a Hubbard U or long-range dispersion forces."}, "values": {"volume_Å3_per_atom": 14.98, "density_g_per_cm3": 5.7, "formation_energy_eV_per_atom": -1.557, "band_gap_eV": 0.27, "least_direct_gap_eV": 0.68, "magnetic_order": "none"}, "structure": {"cell": {"a": 4.931}, "sites": [["Y", "4a", 0, 0, 0], ["N", "4b", 0.5, 0.5, 0.5]], "relaxed_in": "revPBE", "starting_structure": "a measured one from the Crystallography Open Database", "before_relaxation": {"space_group": "Fm-3m", "cell": {"a": 4.894}, "sites": [["Y", "4a", 0, 0, 0], ["N", "4b", 0.5, 0.5, 0.5]]}}, "measured": ["Measured at an unlisted temperature: a = 4.894 Å (High Temperatures-High Pressures 22, 453, 1990; COD 1538753). The relaxed volume is 2.3% larger."], "notes_on_the_results": {"notes": ["Relaxed YN: space group Fm-3m, 2 atoms in the primitive cell, 14.98 Å³ per atom, 5.70 g/cm³", "Neighbours: Y has 6 N at 2.47 Å and 12 Y at 3.49 Å [YN₆ octahedron]. N has 6 Y at 2.47 Å.", "Formation energy: −1.557 eV per atom, from hcp Y (space group P6_3/mmc) and N₂ molecules.", "Magnetism: no moments survive from a start with parallel spins.", "Band gap (revPBE): 0.27 eV, indirect, from Γ to X. The least direct gap is 0.68 eV, at X."]}, "run_times": {"this_calculation": ["revPBE single point, 5 runs (2 atoms): from 1 s (7×7×7 k-mesh, spin-polarised) to 1 s (7×7×7 k-mesh, light settings) on 4 vCPUs (AMD EPYC), summing to 5 s.", "revPBE relaxation (2 atoms, 9×9×9 k-mesh, 5 steps): 2 s on 4 vCPUs (AMD EPYC).", "revPBE single point with band energies, 2 runs (2 atoms, 9×9×9 k-mesh): 1 s (bands at 133 k-points) and 1 s (bands at 13 k-points) on 4 vCPUs (AMD EPYC).", "Together these used 36 vCPU-seconds."]}}